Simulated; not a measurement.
{"formula": "CaSc2O4", "space_group": "Fd-3m", "property": "point defect", "of": {"defect": "interstitial H"}, "method": {"name": "DD-RSH-CAM supercell at one k-point, with the atoms held where r²SCAN left them after a search in PBEsol, and corrected for its size", "program": "VASP 6.6.1, with our DFT code for the band gap and the permittivities, and pydefect 0.10.1 for the correction", "known_error": "Hydrogen's levels were 0.13 eV from measured ones on average in eight semiconductors, though in wide gaps it came out deep where a shallow state is also seen."}, "notes": ["Charges from +1 to −1 were calculated, in a supercell of 84 atoms whose images lie 11.1 Å apart. There, at one mean-value k-point, away from Γ, VASP relaxed ten defect structures with PBEsol, and then, with r²SCAN, the best at each charge that the defect held. A relaxation stops, often at its first step in the second functional, once it is predicted to gain under 4 meV more in the first or 8 meV in the second, and that gain is counted. One that runs out of steps may have up to 50 meV left. The size correction (after Kumagai and Oba) uses a static permittivity of 16.3.", "VASP then ran DD-RSH-CAM on four of the defect's structures and on the perfect cell, with the atoms held. Those are the states that were stable in r²SCAN or might become so, and the hybrid hasn't tested any other charge. The valence-band top is the perfect cell's highest level, moved by r²SCAN's step from its k-point to the true top, and the gap of 7.4 eV is DD-RSH-CAM's by our DFT code. DD-RSH-CAM's share of exact exchange falls from 100% at short range to 26% at long range, which is the inverse of the crystal's electronic permittivity, and is half way between at 0.3 Å.", "Only its likeliest places were calculated, so a lower one may have been missed. Only the nearest neighbours are listed, so longer bonds may be left out.", "In our tests on nine oxides of Zn, Cd or main-group metals, DD-RSH-CAM's gap was always wider than the measured one, by 0.7 eV on average. So this gap may be too wide, and levels may lie nearer one edge or both than is given.", "The remaining notes are on the crystal's structure and ground state.", "The gap in r²SCAN is typically 20 to 30% too narrow, by our tests."], "values": {"host_band_gap_eV": 7.39, "stable_charges": [1, -1], "transition_levels": [{"charges": "+1/-1", "above_valence_band_eV": 5.23, "below_conduction_band_eV": 2.16}]}, "structure": {"origin_choice": 2, "cell": {"a": 9.068}, "sites": [["Ca", "8a", 0.125, 0.125, 0.125], ["Sc", "16d", 0.5, 0.5, 0.5], ["O", "32e", 0.2662, 0.2662, 0.2662]], "relaxed_in": "r²SCAN", "starting_structure": "a calculated one from the Open Quantum Materials Database"}, "ground_state": {"method": "r²SCAN", "program": "our DFT code", "energy_above_hull_meV_per_atom": 25, "magnetic_order": "none"}, "notes_on_the_results": {"notes": ["As the Fermi level rises through the gap, the defect's charge goes from +1 to −1. (+1/−1) lies 5.23 eV above the valence-band top and 2.16 eV below the conduction-band bottom. It takes more than one electron at once (negative U), and there the charge 0 lies 1.35 eV higher.", "Counting from the valence-band top, the study from r²SCAN's energies, in HSE06's gap of 5.6 eV, has (+1/−1) at 3.94 eV. That puts (+1/−1) 1.63 eV below HSE06's conduction-band bottom.", "At a charge of +1, it has 1 O at 0.98 Å. At a charge of −1, it has 2 Sc at 1.89 Å, 1 Ca at 2.04 Å and 4 O at 2.21 to 2.24 Å.", "The remaining notes are on the crystal's structure and ground state.", "The crystal lies 25 meV per atom above another structure of this formula, a measured one (COD 1528585) in space group Pnma."]}, "run_times": {"this_property": ["Our DFT code, r²SCAN DFPT permittivity and Born charges with their ground state (14 atoms, 4×4×4 k-mesh, further k-points of its own for the field's response): 19 s on 4 vCPUs (AMD EPYC).", "Our DFT code, RPA@r²SCAN dielectric matrix at one q-point with its ground state (14 atoms, 4 k-points, 778 empty bands, 150 eV screening cutoff): 15 s on 16 vCPUs (Intel Xeon).", "Our DFT code, DD-RSH-CAM single point (14 atoms, 3×3×3 k-mesh): 20 s on 16 vCPUs (Intel Xeon).", "Our DFT code, DD-RSH-CAM's screened stand-in single point with band energies (14 atoms, 3×3×3 k-mesh, bands at 1 k-point): 22 s on 16 vCPUs (Intel Xeon).", "Our DFT code, r²SCAN single point (14 atoms, 4×4×4 k-mesh): 6 s on 4 vCPUs (Intel Xeon).", "Our DFT code, HSE06 single point with band energies (14 atoms, 3×3×3 k-mesh, bands at 1 k-point): 11 s on 16 vCPUs (Intel Xeon).", "Our DFT code, r²SCAN single point with band energies (14 atoms, 5×5×5 k-mesh, bands at 4 k-points): 6 s on 4 vCPUs (Intel Xeon).", "Our DFT code, r²SCAN DFPT Γ-point phonons, permittivity and Born charges with their ground state (14 atoms, 4×4×4 k-mesh, further k-points of its own for the field's response): 21 s on 16 vCPUs (AMD EPYC).", "pydefect, finite-size charge corrections, 18 runs: 2 to 4 s each on 4 vCPUs, summing to 40 s.", "Its runs, timed or not, include those on the perfect crystal, and the semilocal search for the defect's structures."]}}